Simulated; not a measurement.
{"formula": "MgAuZn", "space_group": "I4mm", "property": "Bader charges", "method": {"name": "r²SCAN, with Bader's analysis of the density", "program": "our DFT code", "known_error": "In our tests on over 100 crystals, our DFT code's and VASP's mean charges of an element differed by 0.01 e in the median, and by about 0.3 e at most, in perchlorates, where our DFT code's match a calculation with all the electrons."}, "notes": ["A Bader charge is not an oxidation state: in a salt it's usually smaller, and in an alloy it also counts how the atoms share the space.", "Our own script averages the atoms' charges, and gives any maximum of the density on a bond between two like atoms of a non-metal or metalloid to those atoms.", "Electrons between the atoms, as in an electride, count as an atom's unless the density has a maximum there.", "The values leave out spin–orbit coupling."], "caution": "The crystal's structure or ground state is in some doubt; see the notes after the results.", "structure": {"cell": {"a": 3.397, "c": 8.595}, "sites": [["Mg", "2a", 0, 0, 0], ["Au", "2a", 0, 0, 0.3334], ["Zn", "2a", 0, 0, 0.6725]], "relaxed_in": "r²SCAN", "starting_structure": "a calculated one from the Alexandria database"}, "values": {"mean_charges_e": {"Mg": 1.61, "Au": -1.48, "Zn": -0.12}, "mean_basin_volumes_Å3": {"Mg": 5.7, "Au": 26.9, "Zn": 17.0}}, "ground_state": {"method": "r²SCAN", "program": "our DFT code", "energy_above_hull_meV_per_atom": 50, "magnetic_order": "none"}, "notes_on_the_results": {"notes": ["The remaining notes are on the crystal's structure and ground state.", "The crystal lies 50 meV per atom above another structure of this formula, one from Alexandria in space group Cmcm."]}, "run_times": {"this_property": ["Our DFT code, r²SCAN single point with Bader charges (3 atoms, 4,608 k-points): 47 s on 4 vCPUs (Intel Xeon)."]}}